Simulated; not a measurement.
{"formula": "Ba3NF3", "space_group": "P2_1/m", "property": "point defect", "of": {"defect": "S on N's site"}, "method": {"name": "HSE06 supercell at one k-point, with the atoms held where r²SCAN left them after a search in PBEsol, and corrected for its size", "program": "VASP 6.6.1, with our DFT code for the band gap and the permittivities, and pydefect 0.10.1 for the correction"}, "notes": ["Charges from +1 to −1 were calculated, in a supercell of 56 atoms whose images lie 11.1 Å apart. There, at one mean-value k-point, away from Γ, VASP relaxed ten defect structures with PBEsol, and then, with r²SCAN, the best at each charge that the defect held. A relaxation stops, often at its first step in the second functional, once it is predicted to gain under 4 meV more in the first or 8 meV in the second, and that gain is counted. One that runs out of steps may have up to 50 meV left. The size correction (after Kumagai and Oba) uses a static permittivity of 14 to 37 by axis.", "Only the nearest neighbours are listed, so longer bonds may be left out.", "A shallow level's depth isn't the hybrid's own, since the model takes its mass and permittivity from the study in r²SCAN.", "The remaining notes are on the crystal's structure and ground state.", "The gap in r²SCAN is typically 20 to 30% too narrow, by our tests."], "caution": "Some of these results are doubtful; see the notes after them.", "values": {"host_band_gap_eV": 2.27, "stable_charges": [1, 0], "transition_levels": [{"charges": "+1/0", "above_valence_band_eV": 2.26, "below_conduction_band_eV": 0.01, "kind": "shallow donor"}]}, "structure": {"cell": {"a": 7.602, "b": 4.052, "c": 10.602, "beta": 102.14}, "sites": [["Ba", "2e", 0.0831, 0.25, 0.3677], ["Ba", "2e", 0.2247, 0.25, 0.9244], ["Ba", "2e", 0.5933, 0.25, 0.3453], ["N", "2e", 0.1675, 0.25, 0.657], ["F", "2e", 0.0103, 0.25, 0.108], ["F", "2e", 0.5544, 0.25, 0.0977], ["F", "2e", 0.6478, 0.25, 0.6053]], "relaxed_in": "r²SCAN", "starting_structure": "a calculated one from the Alexandria database"}, "ground_state": {"method": "r²SCAN", "program": "our DFT code", "energy_above_hull_meV_per_atom": 41, "magnetic_order": "none"}, "notes_on_the_results": {"notes": ["VASP then ran HSE06 on two of the defect's structures and on the perfect cell, with the atoms held. Those are the states that were stable in r²SCAN or might become so, and the hybrid hasn't tested any other charge. The valence-band top is the perfect cell's highest level, moved by r²SCAN's step from its k-point to the true top, and the gap of 2.3 eV is HSE06's by our DFT code.", "As the Fermi level rises through the gap, the defect's charge goes from +1 to 0. (+1/0) is shallow: no deeper state of its electron was found, and a hydrogen-like model with a calculated band mass of 0.67 free-electron masses binds it by roughly 0.014 eV. No negative state was found to be stable in the gap.", "Counting from the valence-band top, the study from r²SCAN's energies, in the same gap, has (+1/0) shallow, about 0.014 eV from the conduction-band bottom by a hydrogen-like model.", "At a charge of +1, it has 6 Ba at 2.99 to 3.11 Å and 2 F at 3.62 Å, where N had 6 Ba at 2.73 to 3.00 Å and 2 F at 3.61 Å.", "In HSE06 some of the charge is in a band at a charge of 0, so that state is left out.", "At a charge of −1 the extra electrons spread widely from each of the search's usual starting structures that settled in PBEsol, whose conduction band lies too low. So four distorted starting structures were relaxed again at a k-point where that band lies 0.37 eV higher. None gave a settled structure with those electrons localised in the gap. A DX centre isn't ruled out.", "These further numbers aren't settled. A state at a charge of 0 isn't counted, since some of the charge is in a band. If it is counted, then by HSE06's own states, at +1 and 0, (+1/0) lies 0.05 eV inside the conduction band. The energy of so spread an electron depends on the cell. At its one k-point, the perfect crystal's lowest empty level lies 0.28 eV above the conduction-band bottom, and the electron gains up to 0.10 eV by exchange with itself."], "on_the_method": {"known_error": "Twenty donors' levels were 0.13 eV from measured ones on average, but the eight deeper than 0.1 eV were 0.3 off and the worst 1.2."}}, "run_times": {"this_property": ["Our DFT code, r²SCAN single point (14 atoms, 30 k-points): 10 s on 4 vCPUs (Intel Xeon).", "Our DFT code, HSE06 single point with band energies (14 atoms, 30 k-points, bands at 5 k-points): 84 s on 16 vCPUs (AMD EPYC).", "Our DFT code, r²SCAN single point with band energies (14 atoms, 70 k-points, bands at 4 k-points): 17 s on 4 vCPUs (Intel Xeon).", "Our DFT code, r²SCAN DFPT Γ-point phonons, permittivity and Born charges with their ground state (14 atoms, 48 k-points, further k-points of its own for the field's response): 52 s on 16 vCPUs (AMD EPYC).", "pydefect, finite-size charge corrections, 10 runs: 2 to 4 s each on 4 vCPUs (AMD EPYC), summing to 29 s.", "Its runs, timed or not, include those on the perfect crystal, and the semilocal search for the defect's structures."]}}